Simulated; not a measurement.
{"formula": "RbSbB2O6", "space_group": "Pmn2_1", "property": "effective masses", "method": {"name": "r²SCAN without spin–orbit coupling or phonons, as the bare bands' conductivity masses, averaged over each edge's carriers at 300 K", "program": "The DFT code and BoltzTraP2 26.3.1", "known_error": "We have no test on bands as narrow as its holes', whose masses depend strongly on the functional, and whose real carriers often hop as small polarons, while in our tests the electrons' masses of 12 semiconductors were 8% off HSE06's."}, "notes": ["A carrier's mass is the harmonic mean over directions.", "The distance to the next band is the least at one k-point, among the states within 0.1 eV of the edge.", "Coordinates of k are in the reciprocal axes of the conventional cell.", "The remaining notes are on the crystal's structure and ground state.", "The gap in r²SCAN is typically 20 to 30% too narrow, by our tests."], "caution": "The crystal's structure or ground state is in some doubt; see the notes after the results.", "values": {"electron_mass_mₑ": 0.65, "electron_masses_by_direction_mₑ": {"along b": 0.49, "along c": 0.64, "along a": 0.99}, "electron_density_of_states_mass_mₑ": 0.66, "effective_density_of_conduction_states_at_300_K_per_cm3": 1.3e+19, "conduction_bottom_at": "Γ", "distance_to_the_next_conduction_band_eV": 0.78, "hole_mass_mₑ": 5.0, "hole_masses_by_direction_mₑ": {"along b": 3.0, "along c": 5.2, "along a": 13}, "hole_density_of_states_mass_mₑ": 14, "effective_density_of_valence_states_at_300_K_per_cm3": 1.3e+21, "valence_top_at": "zone-boundary point k = (0, 0.5, 0)", "distance_to_the_next_valence_band_eV": 0.0}, "structure": {"cell": {"a": 7.381, "b": 3.837, "c": 9.429}, "sites": [["Rb", "2a", 0, 0.0619, 0], ["Sb", "2a", 0, 0.3762, 0.4045], ["B", "4b", 0.1698, 0.5181, 0.6858], ["O", "2a", 0, 0.5459, 0.7502], ["O", "2a", 0, 0.8769, 0.4064], ["O", "4b", 0.1852, 0.356, 0.2561], ["O", "4b", 0.1928, 0.3862, 0.5527]], "relaxed_in": "r²SCAN", "starting_structure": "a calculated one from the Materials Cloud three-dimensional crystals database, as copied in the data set Massive Atomic Diversity"}, "ground_state": {"method": "r²SCAN", "program": "dft", "energy_above_hull_meV_per_atom": 25, "magnetic_order": "none"}, "notes_on_the_results": {"notes": ["The remaining notes are on the crystal's structure and ground state.", "The crystal lies 25 meV per atom above another structure of this formula, a measured one (COD 7224085) in space group Cc."]}, "run_times": {"this_property": ["r²SCAN single point with band energies, 6 runs (20 atoms, 36 k-points): from 15 s (bands at 46 k-points) to 26 s (bands at 320 k-points) on 16 vCPUs, summing to 2.1 min.", "r²SCAN single point with band energies (20 atoms, 36 k-points, bands at 1 k-point): 16 s on 4 vCPUs (AMD EPYC).", "BoltzTraP2, band interpolation and Boltzmann transport (20 atoms, 5 bands, 681 irreducible k-points): 17 s on 4 vCPUs (AMD EPYC).", "Together these used 36 vCPU-minutes."]}}